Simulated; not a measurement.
{"formula": "LaIBr2", "space_group": "Cmcm", "property": "band gap", "method": {"name": "HSE06, without phonons or spin–orbit coupling, but for the values that name the coupling", "program": "dft", "known_error": "In our tests on 150 semiconductors to which it gave 1 to 4 eV, HSE06 missed the measured gap by 0.3 eV on average, and was up to about 1 eV too narrow in ionic ones."}, "notes": ["The change that spin–orbit coupling makes to the gap is from HSE06 made self-consistent with it.", "In our tests on 16 gaps under 4 eV, HSE06 with the coupling was 0.2 eV narrower than measured on average, and it can be 1 eV narrower in an ionic crystal.", "Coordinates of k are in the reciprocal axes of the conventional cell."], "caution": "The crystal's structure or ground state is in some doubt; see the notes after the results.", "values": {"band_gap_eV": 3.14, "gap_type": "indirect", "valence_top_at": "Γ", "conduction_bottom_at": "zone-boundary point k = (0, 1, 0)", "least_direct_gap_eV": 3.32, "least_direct_gap_at": "zone-boundary point k = (0, 1, 0)", "band_gap_with_spin_orbit_eV": 2.92, "least_direct_gap_with_spin_orbit_eV": 3.21}, "structure": {"cell": {"a": 4.429, "b": 12.568, "c": 9.321}, "sites": [["La", "4c", 0, 0.2524, 0.25], ["I", "4c", 0, 0.5644, 0.25], ["Br", "8f", 0, 0.1497, 0.5633]], "relaxed_in": "r²SCAN+rVV10", "starting_structure": "a calculated one, made by putting other elements into a structure from the Materials Project or the Crystallography Open Database and relaxing it with the learned potential PET-OMat"}, "ground_state": {"method": "r²SCAN+rVV10", "program": "dft", "energy_above_hull_meV_per_atom": 12, "band_gap_eV": 2.59, "band_gap_with_spin_orbit_eV": 2.4, "magnetic_order": "none"}, "notes_on_the_results": {"notes": ["The remaining notes are on the crystal's structure and ground state.", "The crystal's relaxation moved far from the starting structure.", "The crystal's strongest bonds, judged by their lengths, formed layers before its relaxation, and now form a three-dimensional network.", "Another structure of this formula, one from OQMD in space group P2_1/m, lies 11 meV per atom below the crystal."]}, "run_times": {"this_property": ["HSE06 single point with band energies (8 atoms, 40 k-points, bands at 3 k-points): 24 s on 16 vCPUs (Intel Xeon).", "HSE06 single point (8 atoms, 24 k-points): 15 s on 16 vCPUs (Intel Xeon).", "HSE06+SOC single point (8 atoms, 24 k-points): 62 s on 16 vCPUs (Intel Xeon).", "Together these used 27 vCPU-minutes."]}}